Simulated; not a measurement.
{"formula": "YAgZrS4", "space_group": "Imma", "property": "dielectric response", "method": {"name": "r²SCAN perturbation theory, at 0 K", "program": "dft"}, "notes": ["In our tests on crystals that have gaps under 1.5 eV and no Pb or Bi, the electronic permittivity was up to 40% off.", "The indices and the reflectance, at normal incidence, hold well below the gap and above the vibrations, and the polarisability is by Clausius and Mossotti's relation. A single permittivity is a mean over directions, and the single index and the reflectance follow from the mean electronic permittivity. The principal indices are listed lowest first, and the birefringence is their spread.", "Tensors have x along a and y in the plane of a and b, and a Born tensor is that of the atom at its site's listed position, with a row for each direction of the field. An element's sites are numbered in the structure's order.", "The listed frequencies are harmonic, at Γ and transverse, with each degenerate set given once. Stability away from Γ wasn't calculated.", "The remaining notes are on the crystal's structure and ground state.", "r²SCAN puts Cu's and Ag's filled d levels too high, so such a compound's gap is typically 0.6 to 1.1 eV too narrow, and can close."], "caution": "Some of these results are doubtful; see the notes after them.", "structure": {"cell": {"a": 7.612, "b": 7.895, "c": 11.025}, "sites": [["Ag", "4e", 0, 0.25, 0.6283], ["Y", "4a", 0, 0, 0], ["Zr", "4c", 0.25, 0.25, 0.25], ["S", "8h", 0, 0.0256, 0.2485], ["S", "8i", 0.243, 0.25, 0.0181]], "relaxed_in": "r²SCAN", "starting_structure": "a calculated one from the Alexandria database"}, "values": {"static_permittivity": 21.3, "electronic_permittivity": 7.32, "ionic_permittivity": 13.9, "refractive_index": 2.71, "principal_refractive_indices": [2.651, 2.723, 2.742], "birefringence": 0.091, "reflectance_below_the_gap": 0.212, "electronic_polarisability_Å3_per_formula_unit": 26.8, "static_permittivity_tensor": [[31.0, 0, 0], [0, 14.6, 0], [0, 0, 18.2]], "electronic_permittivity_tensor": [[7.52, 0, 0], [0, 7.03, 0], [0, 0, 7.41]], "born_charges_e": [{"site": "Ag", "mean": 1.15, "tensor": [[1.04, 0, 0], [0, 1.27, 0], [0, 0, 1.14]]}, {"site": "Y", "mean": 3.72, "tensor": [[3.24, 0, 0], [0, 4.27, 1.57], [0, 1.99, 3.65]]}, {"site": "Zr", "mean": 5.44, "tensor": [[6.88, 0, 0.75], [0, 3.85, 0], [0.42, 0, 5.59]]}, {"site": "S1", "mean": -2.64, "tensor": [[-3.46, 0, 0], [0, -2.48, -0.38], [0, -0.1, -1.97]]}, {"site": "S2", "mean": -2.52, "tensor": [[-2.12, 0, -0.2], [0, -2.21, 0], [-0.51, 0, -3.22]]}], "infrared_active_frequencies_cm-1": [59, 65, 71, 75, 76, 113, 141, 166, 168, 187, 201, 207, 207, 221, 230, 250, 300, 303, 306, 335], "permittivity_that_each_adds": [0.04, 0.43, 0.13, 0.49, 0.02, 0.1, 5.98, 0.51, 1.21, 0.61, 1.95, 0.17, 1.12, 0.44, 0.0, 0.06, 0.28, 0.23, 0.15, 0.05], "other_optical_frequencies_cm-1": [52, 71, 76, 76, 100, 204, 208, 215, 218, 224, 227, 248, 257, 265, 271, 291, 302, 320, 342], "highest_polar_longitudinal_frequency_cm-1": 352}, "ground_state": {"method": "r²SCAN", "program": "dft", "energy_above_hull_meV_per_atom": 0, "magnetic_order": "none"}, "notes_on_the_results": {"notes": ["The k-mesh may be coarse for the vibrations. It wasn't refined further, since a small error in their forces would change the static permittivity by under 4%.", "The least direct gap is only 0.89 eV in r²SCAN, whose gaps are usually too narrow, so the electronic permittivity and the figures that grow with it may be too large. In our tests r²SCAN's ε∞ was 7% above measurement in GaAs, but 29% in Cu₂O, whose band edge has d states.", "Of the 13.9 that the ions add to the mean permittivity, 5.97 comes from the vibration at 141 cm⁻¹ (kinetic energy 50% S and 43% Zr), 1.95 from that at 201 cm⁻¹ (67% S, 18% Zr and 13% Y) and 1.21 from that at 168 cm⁻¹ (35% Y, 35% Zr and 21% S). The lowest vibration that adds 0.1 or more is at 65 cm⁻¹ (52% Zr, 27% Y and 19% S), and adds 0.43. The polar vibrations' mean frequency, weighted by what each adds and taken over inverse squares, is 141 cm⁻¹.", "The lowest optical vibration's kinetic energy is 39% Y, 37% Zr and 24% S, and the highest one's 100% S.", "The structure's symmetry forbids piezoelectricity."], "on_the_method": {"known_error": "In our tests against measurements, in r²SCAN, electronic permittivities over 5, in transition metals' compounds, were typically 16% too high (12 crystals), and static ones from 20 to 40 were 16% off (20, mostly measured at room temperature)."}}, "run_times": {"this_property": ["r²SCAN DFPT Γ-point phonons, permittivity and Born charges with their ground state (14 atoms, 72 k-points, 6×6×6 k-mesh for the density and further k-points of its own for the field's response): 3.2 min on 16 vCPUs (Intel Xeon)."]}}